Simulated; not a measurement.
{"material": "amorphous Ge₄₀As₂₆Se₃₄", "nominal_atomic_percent": {"As": 26.0, "Ge": 40.0, "Se": 34.0}, "how_its_cells_were_made": "A learned potential (a NEP) cooled 6 melts of about 100 atoms (starting temperature 1200 K) at 0.7 K/ps, under 0.3 GPa, and another, PET-MAD, annealed them. VASP, in r²SCAN+rVV10 without spin, then relaxed each glass's atoms and volume at 0 K. The melts were cooled under a load, which was chosen to bring six trial glasses near their measured densities. So fast a quench leaves more disorder than a real glass has, and the composition may really crystallise or unmix.", "cell": "Number 6 of 6. One cell's values scatter about the glass's.", "atoms_in_the_cell": {"As": 26, "Ge": 40, "Se": 34}, "structure": {"method": "A learned potential's quench, last relaxed in r²SCAN+rVV10 by our DFT code.", "cubic_cell_side_angstrom": 13.848, "positions_angstrom": {"As": [[10.17, 6.45, 9.41], [1.45, 0.11, 1.78], [10.16, 10.43, 5.14], [6.48, 11.7, 6.11], [11.59, 2.0, 1.62], [0.5, 6.33, 7.73], [2.21, 2.01, 0.3], [11.69, 8.21, 2.24], [6.23, 2.05, 6.53], [8.59, 3.23, 8.93], [4.54, 1.11, 13.84], [4.96, 12.12, 2.84], [7.98, 10.52, 2.08], [0.72, 3.04, 5.42], [0.84, 1.68, 7.51], [12.7, 1.64, 13.3], [8.8, 9.3, 6.92], [4.27, 4.93, 1.7], [0.31, 4.91, 2.2], [8.33, 4.36, 0.98], [5.41, 13.82, 5.42], [3.86, 0.64, 11.52], [2.61, 2.06, 4.25], [3.21, 11.11, 13.33], [10.69, 4.36, 8.18], [5.6, 9.86, 2.07]], "Ge": [[8.78, 13.83, 3.56], [2.36, 6.87, 9.28], [12.47, 11.73, 13.77], [3.58, 7.1, 2.94], [13.08, 7.9, 4.43], [10.13, 5.6, 13.42], [8.18, 11.59, 4.29], [9.23, 2.16, 0.78], [12.66, 9.48, 8.2], [4.6, 3.29, 5.04], [3.59, 12.96, 1.04], [9.14, 8.33, 2.34], [8.32, 1.7, 5.21], [5.54, 12.71, 10.99], [5.9, 5.48, 10.26], [9.51, 4.99, 3.09], [10.82, 7.99, 7.53], [2.37, 3.49, 2.24], [12.97, 8.96, 10.67], [8.81, 3.95, 11.36], [11.14, 13.78, 2.87], [7.86, 12.56, 7.92], [0.42, 8.6, 6.65], [3.63, 13.36, 7.03], [6.22, 7.43, 13.25], [12.17, 3.32, 9.88], [1.65, 9.74, 0.79], [12.31, 4.37, 12.19], [3.18, 11.48, 8.58], [2.68, 9.51, 7.16], [11.11, 12.41, 6.17], [0.29, 13.48, 13.57], [2.07, 12.85, 11.88], [0.35, 6.41, 0.19], [3.04, 11.26, 4.1], [11.09, 0.5, 11.89], [1.67, 5.25, 5.84], [11.57, 5.76, 1.81], [5.54, 10.0, 13.43], [1.22, 6.5, 3.78]], "Se": [[3.56, 5.09, 10.38], [0.86, 4.73, 12.35], [0.62, 3.35, 9.21], [1.06, 10.58, 2.91], [12.34, 6.51, 10.49], [6.85, 11.98, 12.83], [6.87, 0.19, 9.49], [11.38, 11.54, 2.03], [1.81, 12.65, 5.6], [5.82, 3.69, 3.03], [13.44, 9.58, 13.41], [6.72, 7.61, 10.86], [1.55, 8.5, 10.82], [4.06, 5.29, 6.16], [2.68, 7.58, 0.55], [11.49, 6.57, 5.71], [4.03, 9.43, 5.2], [6.42, 3.87, 11.91], [3.19, 1.63, 7.99], [8.69, 7.97, 13.79], [8.91, 1.53, 12.28], [10.89, 11.98, 12.0], [4.15, 7.96, 8.19], [7.11, 5.0, 8.2], [7.74, 0.42, 1.52], [11.69, 0.95, 9.69], [1.2, 12.2, 9.8], [12.5, 13.79, 4.82], [12.43, 11.87, 8.02], [8.91, 10.69, 8.92], [9.97, 3.37, 4.83], [8.02, 6.79, 3.76], [9.54, 0.34, 7.05], [4.89, 10.67, 10.0]]}}, "density": {"method": "The volume that VASP's r²SCAN+rVV10 gave after the learned potential's quench.", "known_error": "It was about 4% under the measured density in 32 chalcogenide glasses and films.", "g_per_cm3": 4.71}, "thermal_conductivity": {"method": "Calculated by the harmonic theory of Allen and Feldman, in r²SCAN+rVV10 without spin, by our plane-wave PAW DFT code. That relaxed the cell's atoms again at its volume, to 0.003 eV/Å, and found its force constants by perturbation theory, at 300 eV and Γ. They were interpolated to 4×4×4 wavevectors. The long-ranged forces of the Born charges are left out in this cell, where the filled and empty levels at that k-point, which may be a defect's, lie within 0.5 eV, and the levels there are smeared by 0.05 eV. A mode's diffusivity sums its couplings to the others by the heat flux, and we gave that sum's delta function a Gaussian's standard deviation of 0.45 meV, which is four spacings of the lower half of the modes. The modes have Bose–Einstein statistics, and the structure is frozen at every temperature. Anharmonicity, the long free paths of sound waves, any electrons' heat and a film's interfaces are left out.", "known_error": "It usually reads low, and it failed its check on changes. For about 35 chalcogenide glasses and films at room temperature, it gave a median of about 0.75 of the measured value, and 0.6 to 1.15 for eight in ten. Most bulk selenides read about 0.7, as did Ge₂Sb₂Te₅, the best-measured film, while one laboratory's films and two Te-rich glasses mostly read high. It followed the changes among bulk Ge–Ga–Se glasses, but among like tellurides it did worse than assuming none. Other temperatures are unchecked, and many such glasses soften or crystallise below 600 K.", "at_300_k_w_per_m_k": 0.201, "along_x_y_and_z_at_300_k_w_per_m_k": [0.187, 0.195, 0.222], "by_temperature_w_per_m_k": {"100 K": 0.178, "150 K": 0.191, "200 K": 0.197, "250 K": 0.2, "300 K": 0.201, "400 K": 0.203, "500 K": 0.204, "600 K": 0.204}}, "run_times": ["r²SCAN+rVV10 relaxation, perturbation theory and Allen–Feldman sums in our DFT code (100 atoms): 803 s on 16 vCPUs (AMD EPYC)."]}